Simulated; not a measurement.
{"formula": "Ag2PbNpBr8", "space_group": "P-1", "property": "Mössbauer parameters", "of": {"nucleus": "237Np"}, "method": {"name": "r²SCAN", "program": "dft", "known_error": "In our tests its isomer shifts missed 6 measured ones by 6 mm/s on average, of a range of 92."}, "notes": ["The parameters are for atoms at rest. They are calculated with harder PAW data than usual. Velocities are for the γ ray of 59.54 keV. They are calculated without the U, on the structure and in the magnetic order that r²SCAN+U gave. The coupling is eQVzz, for the ground level's tabulated quadrupole moment Q of +3886 mb (Stone, IAEA, INDC(NDS)-0833, 2021).", "The isomer shift is against NpAl₂, from the density at the nucleus by a straight line that is fitted to the measured shifts of 6 sites. So few sites, of which only one is in a metal, make the known error itself unsure. The one of Np(VI) was missed by 16 mm/s when it was left out of the fit. We haven't compared this nucleus's calculated couplings with measured ones.", "Spin–orbit coupling is left out, which can move the gradients at and beside Pb and Np. In our tests it moved some heavy elements' by next to nothing, and Bi's in Bi₂Se₃ by over half.", "The gradients are those of the magnetic state, whose order, uneven filling of the orbitals or slight distortion can give a site a gradient or an asymmetry that the structure's symmetry forbids.", "The remaining notes are on the crystal's structure and ground state.", "The ground state's moments on neptunium are the spins alone, without the orbital moments that spin–orbit coupling brings. The real moments on neptunium, and their order, may be quite different, or they may vanish.", "r²SCAN+U can choose the wrong magnetic order, or give one to a crystal that really has none."], "caution": "The crystal's structure or ground state is in some doubt; see the notes after the results.", "values": {"sites": {"Np": {"isomer_shift_mm_per_s": -1, "quadrupole_coupling_mm_per_s": null}}}, "structure": {"cell": {"a": 6.961, "b": 7.084, "c": 8.834, "alpha": 72.17, "beta": 89.56, "gamma": 78.56}, "sites": [["Ag", "2i", 0.4839, 0.3231, 0.1862], ["Pb", "1a", 0, 0, 0], ["Np", "1b", 0, 0, 0.5], ["Br", "2i", 0.0896, 0.2615, 0.2062], ["Br", "2i", 0.1278, 0.2235, 0.6728], ["Br", "2i", 0.3694, 0.7632, 0.5216], ["Br", "2i", 0.405, 0.745, 0.0808]], "relaxed_in": "r²SCAN+U (U = 1 eV on Np)", "starting_structure": "a calculated one from the Alexandria database"}, "ground_state": {"method": "r²SCAN+U", "program": "dft", "energy_above_hull_meV_per_atom": 18, "magnetic_order": "ferromagnetic", "kind_of_order_is_decided_in_this_method": false}, "notes_on_the_results": {"notes": ["At Np the calculation gives a quadrupole coupling eQVzz of +24.37 mm/s, from Vzz = +12.5 at 90° to its shortest bond (to Br) and η = 0.52, with Vzz in 10²¹ V/m².", "No quadrupole coupling is given as a value, since the f shell may be partly filled, and this calculation can't be relied on for which of its orbitals are filled.", "No hyperfine field is given, since at Np it usually comes mostly from the 5f electrons' orbital moment, which needs spin–orbit coupling.", "The remaining notes are on the crystal's structure and ground state.", "The magnetic order is undecided, since the lowest states are too close to rank with confidence.", "The gap depends on the order: in r²SCAN+U and on the same k-points, another state, with opposed spins and no net moment, has a gap that is 0.05 eV wider.", "The electrons with a U may settle in several states, and this is the lowest that a search found in this cell."]}, "run_times": {"this_property": ["r²SCAN single point (12 atoms, 24 k-points, spin-polarised): 3.0 min on 4 vCPUs (Intel Xeon).", "r²SCAN single point (12 atoms, 120 k-points, spin-polarised): 2.0 min on 16 vCPUs (Intel Xeon).", "r²SCAN single point with electric field gradients (12 atoms, 120 k-points, spin-polarised, 800 eV cutoff): 4.6 min on 16 vCPUs (Intel Xeon).", "Together these used 2.0 vCPU-hours."]}}